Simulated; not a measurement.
{"formula": "NaHgPaCl6", "space_group": "P-31c", "property": "electric field gradients and quadrupole couplings", "method": {"name": "r²SCAN+rVV10", "program": "dft", "known_error": "These runs use's own PAW data, which differ from the ground state's."}, "notes": ["The gradients are for atoms at rest. Vzz is the tensor's principal value of largest size. A coupling is the size of eQVzz/h, for the isotope's tabulated quadrupole moment Q (Stone, IAEA, INDC(NDS)-0833, 2021).", "Spin–orbit coupling is left out, which can move the gradients at and beside Hg and Pa. In our tests it moved some heavy elements' by next to nothing, and Bi's in Bi₂Se₃ by over half.", "We haven't compared a gradient at Hg with measurement, so the known error doesn't cover it.", "The remaining notes are on the crystal's structure and ground state.", "Few compounds of Pa have been made, so a missing competing phase is likelier than usual.", "Where empty 5f levels set the gap, that in r²SCAN+rVV10 can be far narrower than a hybrid functional's, and we haven't tested it against measurement.", "With spin–orbit coupling a gap in r²SCAN+rVV10 is usually too narrow, so it needn't be nearer the real one than the gap without."], "caution": "The crystal's structure or ground state is in some doubt; see the notes after the results.", "values": {"sites": {"Na": {"Vzz_1e21_V_per_m2": 0.169, "asymmetry": 0.0, "isotope": "23Na", "quadrupole_coupling_size_MHz": 0.425, "highest_NQR_line_MHz": 0.213}, "Hg": {"Vzz_1e21_V_per_m2": -1.78, "asymmetry": 0.0, "Vzz_axis": "along c", "isotope": "201Hg", "quadrupole_coupling_size_MHz": 16.6, "highest_NQR_line_MHz": 8.31}, "Pa": {"Vzz_1e21_V_per_m2": 2.83, "asymmetry": 0.0}, "Cl": {"Vzz_1e21_V_per_m2": 3.66, "asymmetry": 0.58, "isotope": "35Cl", "quadrupole_coupling_size_MHz": 7.24, "highest_NQR_line_MHz": 3.82}}}, "structure": {"cell": {"a": 6.863, "c": 16.113}, "sites": [["Na", "2c", "1/3", "2/3", 0.25], ["Hg", "2b", 0, 0, 0], ["Pa", "2d", "2/3", "1/3", 0.25], ["Cl", "12i", 0.0238, 0.3662, 0.6588]], "relaxed_in": "r²SCAN+rVV10", "starting_structure": "a calculated one from the Alexandria database"}, "ground_state": {"method": "r²SCAN+rVV10", "program": "dft", "energy_above_hull_meV_per_atom": 90, "magnetic_order": "none"}, "notes_on_the_results": {"notes": ["The remaining notes are on the crystal's structure and ground state.", "The crystal's strongest bonds, judged by their lengths, formed layers before its relaxation, and now form a three-dimensional network."]}, "run_times": {"this_property": ["r²SCAN+rVV10 single point with electric field gradients (18 atoms, 75 k-points): 67 s on 4 vCPUs (Intel Xeon)."]}}